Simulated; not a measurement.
{"formula": "Fe4Ni", "space_group": "Fmmm", "property": "electric field gradients and quadrupole couplings", "method": {"name": "r²SCAN", "program": "our DFT code", "known_error": "In our tests on 74 crystals, none a known magnet or with a U, 83 quadrupole couplings lay typically 10% from the measured ones, but small ones can be far off, and in four salts with nearly degenerate d orbitals Fe's Mössbauer splittings were mostly 1.6 to 3 times too large."}, "notes": ["The gradients are for atoms at rest. Vzz is the tensor's principal value of largest size. A coupling is the size of eQVzz/h, for the isotope's tabulated quadrupole moment Q (Stone, IAEA, INDC(NDS)-0833, 2021). A site's number counts its element's sites in the structure's order.", "The gradient at Ni is less sure than the known error says. In our repeats of gradients over 0.3 × 10²¹ V/m² that passed our other checks, our DFT code's and VASP's sizes differed by over a quarter at 17 of 48 sites of Ni and 12 of 44 of Ir, against 4% of all others.", "The gradients are those of the magnetic state, whose order, uneven filling of the orbitals or slight distortion can give a site a gradient or an asymmetry that the structure's symmetry forbids. Where it makes a site's atoms differ, the largest is given. An NQR line leaves out the hyperfine field of that order, which would split it.", "The remaining notes are on the crystal's structure and ground state.", "r²SCAN puts the magnetic metals Cr, Fe and Co too low in energy beside many of their compounds, so one that has been made can seem unstable, most of all where that element is among its competing phases.", "r²SCAN can give a metal moments that are too large, or that the real one lacks, and can choose the wrong order."], "caution": "Some of these results are doubtful; see the notes after them.", "structure": {"cell": {"a": 2.955, "b": 3.959, "c": 19.691}, "sites": [["Fe", "8i", 0, 0, 0.1991], ["Fe", "8i", 0, 0, 0.4024], ["Ni", "4a", 0, 0, 0]], "relaxed_in": "r²SCAN", "starting_structure": "a calculated one from the Alexandria database"}, "values": {"sites": {"Fe1": {"Vzz_1e21_V_per_m2": 0.31, "asymmetry": 0.32}, "Fe2": {"Vzz_1e21_V_per_m2": 1.61, "asymmetry": 0.36}, "Ni": {"Vzz_1e21_V_per_m2": -1.73, "asymmetry": 0.27, "Vzz_axis": "along b", "isotope": "61Ni", "quadrupole_coupling_size_MHz": 6.79, "highest_NQR_line_MHz": 3.44}}}, "ground_state": {"method": "r²SCAN", "program": "our DFT code", "energy_above_hull_meV_per_atom": 36, "magnetic_order": "ferromagnetic"}, "notes_on_the_results": {"notes": ["By Löwdin's projections, Ni's d orbitals hold 8.81 electrons, and dxy + dx²−y² − (dxz + dyz)/2 − dz² is −0.03, with z along the axis of Vzz. These counts move charge from anions to cations, so they compare only between sites with like neighbours, and to about 0.03 electron. A positive imbalance makes Vzz more positive, but uneven p orbitals, which aren't counted, often outweigh it.", "At Fe1 and Fe2, a coarser mesh of k-points may change the gradient by up to a quarter, or by 0.04 × 10²¹ V/m² where it is small."]}, "run_times": {"this_property": ["Our DFT code, r²SCAN single point with electric field gradients, 2 runs (5 atoms, spin-polarised): 44 s (3,888 k-points) and 1.9 min (6,840 k-points) on 16 vCPUs (AMD EPYC).", "Our DFT code, r²SCAN single point (5 atoms, 1,600 k-points, spin-polarised): 65 s on 4 vCPUs (AMD EPYC).", "Together these used 46 vCPU-minutes."]}}